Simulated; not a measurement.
{"formula": "Ca2Ag2Al", "space_group": "Immm", "property": "optical response and colour of a metal", "method": {"name": "r²SCAN", "program": "dft", "known_error": "In our tests on 21 metals, its reflectance near 633 nm missed the measured one by 4 percentage points in the median, but by 19 to 28 in copper, TiN and AuAl₂, and in an earlier test by 38 in VN."}, "notes": ["The spectrum is that of independent particles, without local fields or spin–orbit coupling. The free electrons' damping isn't calculated, but taken as 0.1 eV. The transitions between bands are smeared by 0.1 eV, and their lifetimes, which would smooth peaks and dips, are left out.", "A reflectance is a flat surface's at normal incidence, and the colour is that of its mirror reflection in daylight. They and ε are means over polarisations. The film is free-standing and has that mean ε, and the sunlight is AM1.5G. The sphere is far smaller than the wavelength, and a value for a range is a mean over photon energy.", "r²SCAN puts the filled d bands of Ag too high, so any transitions from them begin too low, in a true metal by some tenths of an eV.", "The lowest plasmon is taken as the first energy at which ε₁ rises through zero with an ε₂ under 2, or under 5 if that zero is sharp. The strongest peak of energy loss can lie far higher."], "structure": {"cell": {"a": 4.466, "b": 5.848, "c": 9.167}, "sites": [["Ca", "4i", 0, 0, 0.3023], ["Ag", "4g", 0, 0.2574, 0], ["Al", "2b", 0, 0.5, 0.5]], "relaxed_in": "r²SCAN", "starting_structure": "a calculated one from the Alexandria database"}, "values": {"unscreened_plasma_energy_of_free_electrons_eV": 4.41, "least_unscreened_plasma_energy_over_polarisations_eV": 2.96, "polarisation_of_plasmon_and_onset": "along a", "lowest_plasmon_eV": 3.48, "interband_onset_eV": null, "width_of_clear_window_above_plasmon_eV": 0.0, "reflectance_percent": {"450 nm": 68, "550 nm": 74, "633 nm": 74, "650 nm": 74}, "permittivity_at_633_nm": {"ε1": -13, "ε2": 9.7}, "interband_ε2": {"0.5 eV": 55, "0.75 eV": 78, "1 eV": 41, "1.25 eV": 33, "1.5 eV": 17, "2 eV": 9.1, "3 eV": 3.0, "5 eV": 4.8}, "plasmonic_quality_−ε1/ε2_at_633_nm": 1.3, "colour_CIELAB": {"L*": 89, "a*": 0, "b*": 4, "C*": 4}, "sunlight_absorbed_by_an_opaque_piece_percent": 26, "daylight_through_a_10_nm_film_percent": 42, "width_of_hyperbolic_range_eV": 0.0, "absorption_of_a_small_sphere_in_water_um2_per_um3": {"400 to 700 nm": 37, "700 to 1350 nm": 4.3}, "mean_interband_ε2_from_800_to_2500_nm": 47}, "ground_state": {"method": "r²SCAN", "program": "dft", "energy_above_hull_meV_per_atom": 0, "magnetic_order": "none"}, "notes_on_the_results": {"notes": ["The free electrons' plasma energy is 4.41 eV (5.8 along a, 4.1 along b and 3.0 along c). The plasmon is given for light polarised along a, where the crystal conducts best. With the transitions between bands, the lowest plasmon lies at 3.48 eV, where that polarisation's ε₁ rises through zero and ε₂, with the free electrons' part, is 1.8. By axis, the lowest plasmons are: 3.48 eV along a, 4.19 eV (a zero at 0.46 eV is too damped) along b and none under 8 eV (a zero at 0.36 eV is too damped) along c.", "Up to 8 eV, the mean ε₂ of the transitions between bands has local peaks of 84 at 0.7 eV and 4.8 at 5.0 eV. For light polarised along a, the ε₂ of the transitions between bands is already over 1 at 0.3 eV, the lowest energy that is looked at, so no onset is given. It is over 1 at the plasmon, so no clear window, in which it would stay under 1, opens there.", "At 633 nm, by axis, ε is −15 + 4.9i along a, −19 + 10i along b and −4.5 + 14i along c. Depending on the polarisation, it reflects 86% along a, 82% along b and 55% along c, a contrast of 31 points.", "Between 0.5 and 5 eV, a small sphere of it in water absorbs with its most prominent peak at 3.08 eV, where its cross-section for each volume is 124 μm² per μm³ and ε is −3.3 + 1.4i for the polarisation that absorbs most. The sphere's plasmon needs ε₁ near −3.5 and a small ε₂.", "From 3.48 eV to 5.15 eV, ε₁ is negative for one polarisation and positive for another, and that is the widest of several such stretches. But to count as hyperbolic it has to be larger in size than ε₂ in both, and no such range is 0.05 eV wide. Within that stretch it comes nearest at 3.64 eV, where ε is 0.97 + 3.0i along a, −2.4 + 1.5i along b and −0.14 + 3.7i along c."]}, "run_times": {"this_property": ["r²SCAN single point with independent-particle optics (5 atoms, 576 k-points, 44 empty bands, k·p interpolation between the k-points): 18 min on 4 vCPUs (AMD EPYC)."]}}